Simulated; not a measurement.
{"formula": "Nb5Mn4P4", "space_group": "I4/m", "property": "magnetic moments under pressure", "method": {"name": "r²SCAN, from cells of slightly less and more volume with the shape and atoms relaxed, at 0 K", "program": "dft", "known_error": "In our tests of r²SCAN on three strongly magnetic metals, the net moment's fall with pressure was within 12% of the measured one in two of them, but three times too small in YFe₂, and in 29 crystals whose d ln m/d ln V was 1 or more, another meta-GGA found no magnetic order in half, and typically differed by a factor of two in the rest."}, "notes": ["The remaining notes are on the crystal's structure and ground state.", "r²SCAN can give a metal moments that are too large, or that the real one lacks, and can choose the wrong order."], "caution": "The crystal's structure or ground state is in some doubt; see the notes after the results.", "structure": {"cell": {"a": 10.09, "c": 3.522}, "sites": [["Nb", "2a", 0, 0, 0], ["Nb", "8h", 0.301, 0.3722, 0], ["Mn", "8h", 0.102, 0.5799, 0], ["P", "8h", 0.0588, 0.2523, 0]], "relaxed_in": "r²SCAN", "starting_structure": "a guess, made by putting other elements into another crystal's structure, and relaxing or resizing it with learned potentials"}, "values": {"log_moment_slope_with_log_volume": 2.73, "hydrostatic_bulk_modulus_GPa": 185}, "ground_state": {"method": "r²SCAN", "program": "dft", "energy_above_hull_meV_per_atom": 8, "magnetic_order": "antiferromagnetic"}, "notes_on_the_results": {"notes": ["With 2% less and more volume (steps of 0.02 in ln V), and the shape and atoms relaxed, in the same magnetic order, the pressure changes by +3.92 and −3.50 GPa, which is a bulk modulus of 185 GPa. Each 1% of volume changes a by 0.36% and c by 0.27%.", "The integral of the spin density's size, which is 0.83 μB per atom, changes by −5.39% when squeezed and by +5.51% when stretched, so d ln m/d ln V is 2.73.", "The remaining notes are on the crystal's structure and ground state.", "In its magnetic order, a distortion strains the crystal by up to 0.5% and shifts atoms by up to 0.03 Å, which is averaged out in the structure that is given."]}, "run_times": {"this_property": ["r²SCAN relaxation in a fixed cell, 7 runs (26 atoms, 300 k-points, spin-polarised): from 83 s (3 steps) to 2.5 min (5 steps) on 16 vCPUs (AMD EPYC), summing to 15 min."]}}